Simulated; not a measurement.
{"formula": "Cd2B2O5", "space_group": "P-1", "property": "point defect", "of": {"defect": "In on Cd's site", "site": ["Cd", "2i", 0.2495, 0.7764, 0.6255]}, "method": {"name": "HSE06 supercell at one k-point, with the atoms held where r²SCAN left them after a search in PBEsol, and corrected for its size", "program": "VASP 6.6.1, with our DFT code for the band gap and the permittivities, and pydefect 0.10.1 for the correction"}, "notes": ["Charges from +1 to −1 were calculated, in a supercell of 90 atoms whose images lie 9.5 Å apart. There, at one mean-value k-point, away from Γ, VASP relaxed twelve defect structures with PBEsol, and then, with r²SCAN, the best at each charge that the defect held. A relaxation stops, often at its first step in the second functional, once it is predicted to gain under 4 meV more in the first or 8 meV in the second, and that gain is counted. One that runs out of steps may have up to 50 meV left. The size correction (after Kumagai and Oba) uses a static permittivity of 7.3 to 11.0 by axis. Of two sites it is on the one that is lowest at a charge of +1, by 0.02 eV in PBEsol. Its other charges were started only there, and on another site its levels may differ.", "Only the nearest neighbours are listed, so longer bonds may be left out.", "The remaining notes are on the crystal's structure and ground state.", "The gap in r²SCAN is typically 20 to 30% too narrow, by our tests."], "caution": "Some of these results are doubtful; see the notes after them.", "values": {"host_band_gap_eV": 4.36, "stable_charges": null, "transition_levels": [{"charges": "+1/-1", "above_valence_band_eV": null, "below_conduction_band_eV": null}]}, "structure": {"cell": {"a": 3.45, "b": 6.372, "c": 9.965, "alpha": 105.72, "beta": 90.78, "gamma": 91.82}, "sites": [["Cd", "2i", 0.2257, 0.3473, 0.0924], ["Cd", "2i", 0.2495, 0.7764, 0.6255], ["B", "2i", 0.3227, 0.8745, 0.1813], ["B", "2i", 0.3284, 0.3274, 0.656], ["O", "2i", 0.2007, 0.0802, 0.1981], ["O", "2i", 0.2569, 0.2922, 0.5177], ["O", "2i", 0.2713, 0.705, 0.0645], ["O", "2i", 0.2737, 0.524, 0.7495], ["O", "2i", 0.4767, 0.1527, 0.6999]], "relaxed_in": "r²SCAN", "starting_structure": "a measured one from the Crystallography Open Database"}, "ground_state": {"method": "r²SCAN", "program": "our DFT code", "energy_above_hull_meV_per_atom": 0, "magnetic_order": "none"}, "notes_on_the_results": {"notes": ["VASP then ran HSE06 on three of the defect's structures and on the perfect cell, with the atoms held. Those are the states that were stable in r²SCAN or might become so, and the hybrid hasn't tested any other charge. The valence-band top is the perfect cell's highest level, moved by r²SCAN's step from its k-point to the true top, and the gap of 4.4 eV is HSE06's by our DFT code.", "As the Fermi level rises through the gap, the defect's charge seems to go from +1 to −1. (+1/−1) isn't settled: at a charge of 0, the study in r²SCAN, with self-interaction taken out, traps its electron, and the hybrid binds it less than that study does, and by under 0.6 eV if at all, on a structure from that study. Whatever that state's energy, the charges +1 and −1 cross 4.19 eV above the valence-band top and 0.17 eV below the conduction-band bottom, so the donor level is at least that deep. The charge of −1 may not be stable at all, since the state at a charge of 0 may lie lower.", "Counting from the valence-band top, the study from r²SCAN's energies, in the same gap, has (+1/0) at 3.98 eV; (0/−1) unsettled at 4.30 eV. That study's energy at a charge of 0 isn't plain r²SCAN's, whose self-interaction tends to spread a carrier. The trapped electron's energy is taken from its orbital, as calculated in the same structure without that carrier. Not all of that study's levels are settled.", "At a charge of +1, it has 6 O at 2.11 to 2.33 Å, where Cd had 6 O at 2.20 to 2.54 Å. At a charge of −1, it has 5 O at 2.42 to 2.92 Å, where Cd had 6 O at 2.20 to 2.54 Å (of which 1 O is now 3.03 Å away), and lies 0.3 Å off the site.", "With self-interaction taken out, the study in r²SCAN traps an electron 0.38 eV from the conduction-band bottom, at a charge of 0. Methods can differ by half an eV or more on such a carrier, even on one structure.", "These further numbers aren't settled. A state at a charge of 0 isn't counted, since a carrier is bound less than in r²SCAN with its self-interaction taken out. If it is counted, then by HSE06's own states, at +1, 0 and −1, (+1/0) lies 0.18 eV inside the conduction band.", "HSE06 often makes so wide a gap too narrow, by a few tenths of an eV or, in the widest, by over 2 eV, so levels may lie further from one edge or both than is given, and one just inside the true gap may be missed."], "on_the_method": {"known_error": "Twenty donors' levels were 0.13 eV from measured ones on average, but the eight deeper than 0.1 eV were 0.3 off and the worst 1.2."}}, "run_times": {"this_property": ["Our DFT code, r²SCAN single point (18 atoms, 48 k-points): 14 s on 4 vCPUs (Intel Xeon 6975P-C).", "Our DFT code, HSE06 single point with band energies (18 atoms, 30 k-points, bands at 1 k-point): 91 s on 16 vCPUs (Intel Xeon).", "Our DFT code, r²SCAN single point with band energies (18 atoms, 96 k-points, bands at 4 k-points): 32 s on 4 vCPUs (Intel Xeon 6975P-C).", "Our DFT code, r²SCAN DFPT Γ-point phonons, permittivity and Born charges with their ground state (18 atoms, 48 k-points, further k-points of its own for the field's response): 6 s on one H100 GPU.", "pydefect, finite-size charge corrections, 18 runs: 2 to 5 s each on 4 vCPUs, summing to 54 s.", "Its runs, timed or not, include those on the perfect crystal, and the semilocal search for the defect's structures."]}}